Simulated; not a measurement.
{"formula": "K2SnCl6", "space_group": "P4/mnc", "property": "Seebeck coefficient against doping and temperature", "of": {"carriers": "holes"}, "method": {"name": "Boltzmann equation at a constant relaxation time, on HSE06's bands with spin–orbit coupling, as our own script fitted them to its levels and r²SCAN's", "program": "The DFT code and BoltzTraP2 26.3.1", "known_error": "In our only tests with gaps over 1 eV in r²SCAN, on three oxides and TiCoSb, whose gaps reach 2.2 eV, it fell short of all 14 measured coefficients, typically by a third. Our checks add no k-points between the lines that a note describes, so a value can occasionally be off by several times what they show, above all where many bands cross near an edge, as in a supercell."}, "notes": ["Each mass is that of one parabolic band with as many holes and the same conductivity or Seebeck coefficient.", "The values without an axis are for grains of all orientations side by side.", "While one sign of carrier conducts, the coefficient depends on how the relaxation time changes with energy, and not on its length. The second set of values has scattering in proportion to the density of states, which in doped crystals missed measurements by more, nearly always falling short, and sometimes had the wrong sign.", "Doping only moves the Fermi level in the static crystal's bands, which is crude at 10²¹ per cm³. Phonon drag and polarons are left out, and whether the crystal can be so doped or so heated isn't calculated.", "The remaining notes are on the crystal's structure and ground state.", "The gap of a halide in r²SCAN+rVV10 is typically 25 to 35% too narrow, by our tests."], "caution": "Some of these results are doubtful; see the notes after them.", "values": {"net_doping_per_cm3": [1e+18, 1e+19, 1e+20, 1e+21], "seebeck_coefficient_microvolt_per_K": {"300 K": [695, 497, 305, 138], "600 K": [793, 595, 397, 206], "900 K": [840, 642, 443, 248]}, "seebeck_coefficient_with_scattering_by_density_of_states_microvolt_per_K": {"300 K": [590, 392, 205, 60], "600 K": [717, 519, 322, 143], "900 K": [783, 585, 388, 198]}, "seebeck_coefficient_by_axis_microvolt_per_K": {"a": {"300 K": [706, 508, 315, 149], "600 K": [805, 607, 409, 218], "900 K": [853, 655, 456, 261]}, "c": {"300 K": [684, 486, 294, 125], "600 K": [778, 579, 382, 190], "900 K": [821, 623, 424, 228]}}, "conductivity_over_relaxation_time_1e18_per_ohm_m_s": {"300 K": [0.01, 0.1, 1.0, 8.5], "600 K": [0.0068, 0.068, 0.67, 6.0], "900 K": [0.0051, 0.051, 0.5, 4.7]}, "conductivity_over_relaxation_time_by_axis_1e18_per_ohm_m_s": {"a": {"300 K": [0.0079, 0.079, 0.78, 6.8], "600 K": [0.0056, 0.056, 0.56, 5.2], "900 K": [0.0045, 0.045, 0.44, 4.2]}, "c": {"300 K": [0.016, 0.16, 1.5, 12], "600 K": [0.009, 0.09, 0.89, 7.8], "900 K": [0.0062, 0.062, 0.62, 5.7]}}, "fermi_level_below_the_valence_band_top_eV": {"300 K": [-0.14, -0.08, -0.01, 0.06], "600 K": [-0.35, -0.23, -0.11, 0.02], "900 K": [-0.59, -0.41, -0.23, -0.04]}, "conductivity_mass_in_electron_masses": {"300 K": [2.7, 2.7, 2.8, 3.3], "600 K": [4.2, 4.2, 4.2, 4.7], "900 K": [5.6, 5.6, 5.6, 6.0]}, "seebeck_mass_in_electron_masses": {"300 K": [4.8, 4.8, 4.9, 5.4], "600 K": [5.1, 5.1, 5.1, 5.1], "900 K": [4.9, 4.9, 4.9, 4.8]}, "highest_power_factor_over_relaxation_time_1e10_W_per_m_K2_s": {"300 K": 16, "600 K": 26, "900 K": 29}, "doping_at_that_power_factor_per_cm3": {"300 K": 8e+20, "600 K": 1e+21, "900 K": 1e+21}, "seebeck_coefficient_at_that_power_factor_microvolt_per_K": {"300 K": 150, "600 K": 206, "900 K": 248}, "gap_of_these_bands_eV": 4.0}, "structure": {"cell": {"a": 6.876, "c": 10.22}, "sites": [["K", "4d", 0, 0.5, 0.25], ["Sn", "2a", 0, 0, 0], ["Cl", "4e", 0, 0, 0.24], ["Cl", "8h", 0.2028, 0.2907, 0]], "relaxed_in": "r²SCAN+rVV10", "starting_structure": "a measured one from the Crystallography Open Database"}, "ground_state": {"method": "r²SCAN+rVV10", "program": "dft", "energy_above_hull_meV_per_atom": 0, "magnetic_order": "none"}, "notes_on_the_results": {"notes": ["The bands are r²SCAN's, corrected by a fit to HSE06's own levels at 34 k-points. Near the edges the fit misses a point that is left out of it by about 6 meV, on average.", "The bands have a gap of 4.00 eV, against a gap of 3.17 eV in r²SCAN with spin–orbit coupling.", "Within 0.3 eV of their top, the valence bands have maxima at Γ (one valley, shared by 2 bands), at Γ (one valley, 0.08 eV lower), at M (one valley, 0.08 eV lower), at R (2 valleys, 0.10 eV lower) and further off at other points. Valleys with a barrier of under 15 meV between them count as one. Where two bands cross, the interpolation can make the crossing look like a valley.", "The sums count the calculated bands' states within 1.2 eV of the band edges, with BoltzTraP2's limit on the Fermi function's argument (fd._FD_XMAX) set to 60. For the second set, our script finds the mean squared velocity at each energy in bins of 0.005 meV, on up to eight randomly shifted k-meshes.", "BoltzTraP2 interpolated the bands from 186 k-points that symmetry leaves distinct, and misses further points near the edges by about 2 meV. The crystal's lattice planes lie up to 10.2 Å apart, so each k-point near a band edge was put on a line of 12 across the zone, at right angles to those planes. As a check, the sums were repeated with lines of half as many, and with a Fourier series that is smoother from one line to the next, each time with other random shifts. That changes the given tables of Seebeck coefficients and conductivities by 2% or less, with a coefficient's size taken as at least 86 μV/K and at most 500.", "The highest power factor is sought among the dopings of 10¹⁷ to 10²¹ per cm³ that give the coefficient the carriers' own sign, and leave the Fermi level within 0.5 eV of the gap. At 600 and 900 K it is still rising at one of those limits."]}, "run_times": {"this_property": ["r²SCAN single point, 2 runs (18 atoms): 13 s (36 k-points) and 15 s (96 k-points) on 4 vCPUs (AMD EPYC).", "r²SCAN single point with band energies (18 atoms, 36 k-points, bands at 33 k-points): 8 s on 16 vCPUs (AMD EPYC).", "r²SCAN single point with band energies (18 atoms, 36 k-points, bands at 3 k-points): 12 s on 4 vCPUs (AMD EPYC).", "r²SCAN+SOC single point with band energies, 5 runs (18 atoms, 36 k-points): from 14 s (bands at 3 k-points) to 53 s (bands at 56 k-points) on 16 vCPUs (AMD EPYC), summing to 2.1 min.", "Gaussian-process model of a hybrid's correction to the bands, 3 runs: 1 to 2 s each on 4 vCPUs (AMD EPYC), summing to 4 s.", "HSE06+SOC single point with band energies, 2 runs (18 atoms, 8 k-points, light settings): 83 s (bands at 12 k-points) and 2.0 min (bands at 18 k-points) on 32 vCPUs (AMD EPYC).", "r²SCAN+SOC single point with band energies, 2 runs (18 atoms, 36 k-points, bands at 65 k-points): 98 s to 1.9 min each on 16 vCPUs (Intel Xeon).", "BoltzTraP2, band interpolation and Boltzmann transport, 3 runs (18 atoms, 24 bands): from 23 s to 32 s (both of those: 186 irreducible k-points) on 4 vCPUs (AMD EPYC), summing to 80 s.", "BoltzTraP2, band interpolation and search for valleys (18 atoms, 24 bands, 62 irreducible k-points): 3 s on 4 vCPUs (AMD EPYC).", "Together these used 3.5 vCPU-hours."]}}